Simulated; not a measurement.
{"formula": "CoSbF5", "space_group": "C2/c", "property": "band gap and magnetic moments under pressure", "method": {"name": "r²SCAN+U (U = 2.3 eV on Co), from cells of slightly less and more volume with the shape and atoms relaxed, at 0 K", "program": "dft", "known_error": "In our tests of r²SCAN on nine mostly stiff crystals without moments, the gap's dE/d ln V was on average 1.0 eV from the measured one and its dE/dP 7 meV per GPa, though a soft crystal's error per GPa can be many times that, and those tests say nothing of a magnet's slopes."}, "notes": ["The slopes leave out spin–orbit coupling, which can change them.", "The remaining notes are on the crystal's structure and ground state.", "In our tests on five chlorides and bromides, the gap in r²SCAN with a U was up to 1.5 eV too narrow. We have tested no fluoride, whose gap may be several eV too narrow.", "r²SCAN+U can choose the wrong magnetic order, or give one to a crystal that really has none."], "caution": "Some of these results are doubtful; see the notes after them.", "structure": {"cell": {"a": 6.971, "b": 7.317, "c": 7.425, "beta": 98.25}, "sites": [["Co", "4a", 0, 0, 0], ["Sb", "4e", 0, 0.455, 0.25], ["F", "4e", 0, 0.9097, 0.25], ["F", "8f", 0.1166, 0.25, 0.1313], ["F", "8f", 0.2137, 0.4264, 0.4847]], "relaxed_in": "r²SCAN+U (U = 2.3 eV on Co)", "starting_structure": "a calculated one from the Alexandria database"}, "values": {"gap_slope_with_pressure_meV_per_GPa": -21.5, "gap_slope_with_log_volume_eV": 0.68, "least_direct_gap_slope_with_log_volume_eV": 0.32, "log_moment_slope_with_log_volume": -0.01, "hydrostatic_bulk_modulus_GPa": 31.6}, "ground_state": {"method": "r²SCAN+U", "program": "dft", "energy_above_hull_meV_per_atom": 68, "band_gap_eV": 3.79, "band_gap_with_spin_orbit_eV": 3.75, "magnetic_order": "antiferromagnetic"}, "notes_on_the_results": {"notes": ["With 2% less and more volume (steps of 0.02 in ln V), and the shape and atoms relaxed, in the same magnetic order, the pressure changes by +0.68 and −0.58 GPa, which is a bulk modulus of 31.6 GPa. Each 1% of volume changes a by 0.45%, b by 0.45% and c by 0.15%, and the angles too.", "The r²SCAN+U gap changes by −12 meV when squeezed and by +15 meV when stretched, so dE/d ln V is 0.68 eV and dE/dP is −21.5 meV per GPa.", "The least direct gap changes by −5 meV when squeezed and by +8 meV when stretched, so its dE/d ln V is 0.32 eV and its dE/dP is −10.1 meV per GPa.", "The integral of the spin density's size, which is 0.42 μB per atom, changes by +0.02% when squeezed and by −0.02% when stretched, so d ln m/d ln V is −0.01.", "A small strain leads to a lower energy, so the structure may be unstable, and these results are for it with its symmetry kept.", "A slope of under 1 eV in the volume is within the method's error, so even its sign is unsure."]}, "run_times": {"this_property": ["r²SCAN+U relaxation in a fixed cell, 7 runs (14 atoms, 225 k-points, spin-polarised): from 39 s (1 step) to 89 s (5 steps) on 16 vCPUs (AMD EPYC), summing to 8.2 min.", "r²SCAN+U single point with band energies, 3 runs (14 atoms, 225 k-points, spin-polarised): from 27 s (bands at 89 k-points) to 35 s (bands at 84 k-points) on 16 vCPUs (AMD EPYC), summing to 89 s.", "Together these used 2.6 vCPU-hours."]}}